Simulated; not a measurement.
{"formula": "Ti3VC2", "space_group": "Imma", "property": "surface energy and work function", "of": {"face": "(0 1 1)", "termination": "C, with 2 Ti at 0.95 Å beneath it as cut"}, "method": {"name": "r²SCAN on a slab", "program": "dft", "known_error": "In our r²SCAN tests on four faces of Fe and Ni, work functions were 0.25 to 1.0 eV too low, and Fe's mean surface energy matched measurement; other magnets' are untested."}, "notes": ["The slab was started in the crystal's magnetic order, and no other was tried at the face.", "The surface stress is rough: in our test on one face of a metal, it went from 0.8 to 1.9 N/m with the mesh and the thickness.", "The moments are sizes, for each element's outermost atoms, however deep those lie. Each is within a sphere whose radius is about 0.4 of its atom's shortest bond, so a change in that bond at the face changes the value by that alone.", "The cut parts a slightly buckled plane of atoms, and a face that ends in the whole plane can have very different values.", "The cut breaks 26.2 Ti–Ti (2.90 to 3.50 Å), 19.7 Ti–C (2.09 to 2.12 Å) and 13.1 Ti–V (2.98 Å) bonds per nm², for the two new faces together.", "The slab is bare and stoichiometric. A learned potential (PET-OMat) chose its cut and starting positions, from which r²SCAN relaxed it. A reconstruction may have been missed, and no other thickness was tried."], "caution": "Some of these results are doubtful; see the notes after them.", "structure": {"cell": {"a": 6.159, "b": 7.133, "c": 6.87}, "sites": [["Ti", "4e", 0, 0.25, 0.0434], ["Ti", "8g", 0.25, 0.5468, 0.25], ["V", "4e", 0, 0.25, 0.4451], ["C", "4c", 0.25, 0.25, 0.25], ["C", "4e", 0, 0.25, 0.7387]], "relaxed_in": "r²SCAN", "starting_structure": "a calculated one from the Alexandria database", "slab": {"atoms": 36, "thickness_A": 14.8, "surface_cell": {"a": 5.83, "b": 5.83, "gamma": 116.2}}}, "values": {"surface_energy_J_per_m2": 3.13, "work_function_eV": 3.63, "tensile_surface_stress_averaged_over_directions_N_per_m": 1.3, "outer_atoms_move_out_from_slab_middle_A": {"C": -1.05}, "moment_within_spheres_of_topmost_atoms_μB": {"V": 0.09}, "their_moment_within_spheres_in_the_crystal_μB": {"V": 0.47}}, "ground_state": {"method": "r²SCAN", "program": "dft", "energy_above_hull_meV_per_atom": 66, "magnetic_order": "antiferromagnetic"}, "notes_on_the_results": {"notes": ["Relaxing forms new V–C bonds of 2.21 Å.", "It moves C atoms by up to 1.1 Å, so the values are of a face that has rearranged, and may no longer end as it was cut.", "The remaining notes are on the crystal's structure and ground state.", "Only some starts reach its moments, and DFT often gives such a metal moments that the real one lacks, so this one's may not be real."]}, "run_times": {"this_property": ["The learned potential PET-OMat, first guess at the structure, which DFT may not use (12 atoms): 10 s on 4 vCPUs (AMD EPYC).", "The learned potential PET-OMat, screening and relaxations of candidate slabs, 4 runs (at most 96 atoms): from 62 s (1 face) to 4.9 min (13 faces) on 16 vCPUs, summing to 8.6 min.", "r²SCAN relaxation in a fixed cell, 4 runs (spin-polarised, cell with vacuum): from 2.9 min (36 atoms, 36 k-points, 5 steps) to 27 min (72 atoms, 28 k-points, 11 steps) on 16 vCPUs (AMD EPYC), summing to 37 min.", "r²SCAN single point, 8 runs (spin-polarised): from 73 s (12 atoms, 1,400 k-points) to 7.6 min (72 atoms, 50 k-points, cell with vacuum) on 16 vCPUs (AMD EPYC), summing to 24 min.", "Together these used 19 vCPU-hours.", "These runs were for 4 cuts of its faces together."]}}